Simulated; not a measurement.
{"formula": "Tl3YbS3", "space_group": "P2_1/m", "property": "relaxed structure and formation energy", "method": {"name": "r²SCAN+rVV10", "program": "our DFT code", "known_error": "On compounds with a large volume per atom in our tests, it missed measured formation enthalpies by 0.06 eV per atom and volumes by 1.7% on average. Its competing phases and elements may have used any of our builds. Put on one zero, their energies agreed within 0.13 meV per atom in nine of ten, but about one magnetic run in fifty ended in another state."}, "notes": ["The values with spin–orbit coupling rest on a further run, with no atom moved and the spins started along c. All the others leave it out. In our tests on six compounds, our DFT code and VASP differed by 0.01 eV per atom on average in the coupling's effect on the formation energy.", "The hull is built from a list of measured and predicted phases of these elements, in the same method. Most of those were relaxed by a learned potential and then loosely by DFT, which in a few left the potential's cell as it was.", "Without spin–orbit coupling, which lowers free atoms of Tl, Pb, Bi and Po, the cohesive energy is too high.", "A label such as Tl1 counts that element's sites, in the structure's order.", "The formation energy is relative to hcp Tl, fcc Yb and orthorhombic S₈.", "Our list of phases has no other structure of this formula, so none was compared.", "r²SCAN binds trivalent Yb too weakly, by about 0.6 eV for each Yb atom beyond its usual error, and divalent YbCl₂ by 0.4, in our tests against measurement. It also puts Yb's filled 4f levels too high, which narrows the gap of a compound of divalent Yb or closes it.", "Its gap is called direct or indirect in the zone of the magnetic cell, which is twice as large as the crystal's primitive cell and folds its bands.", "Beside the open 4f shell of trivalent Ce, Eu or Yb, the gap in r²SCAN+rVV10 usually opens at the 4f levels, and was 4 to 8 times too narrow in our tests on five oxides.", "r²SCAN+rVV10 can choose the wrong magnetic order, or give one to a crystal that really has none."], "caution": "Some of these results are doubtful; see the notes after them.", "values": {"formation_energy_eV_per_atom": -1.054, "energy_above_hull_meV_per_atom": 1, "cohesive_energy_eV_per_atom": 3.7, "band_gap_eV": 0.07, "gap_is_direct": false, "least_direct_gap_eV": 0.16, "density_g_per_cm3": 7.56, "volume_Å3_per_atom": 27.69, "magnetic_order": "antiferromagnetic", "kind_of_order_is_decided_in_this_method": true, "net_moment_μB_per_formula_unit": 0.0, "formation_energy_with_spin_orbit_eV_per_atom": -1.013, "band_gap_with_spin_orbit_eV": 0.05, "dimensions_of_bonding": 3, "is_polar": false, "nearest_neighbours_Å": {"Yb–S": 2.7, "Tl–S": 2.89}, "neighbours": {"Tl1": "5 S (1 at 2.90, 2 at 3.11 and 2 at 3.16 Å)", "Tl2": "3 S (2 at 2.89 and 1 at 2.94 Å) [TlS₃ trigonal pyramid]", "Tl3": "4 S (2 at 2.89, 1 at 3.06 and 1 at 3.24 Å) [TlS₄, all to one side, with angles of 81, 85, 88 and 160°]", "Yb": "6 S (3 at 2.70 and 3 at 2.71 Å) [YbS₆ octahedron, angles 85 to 96°]", "S1": "2 Yb at 2.70 Å and 4 Tl (1 at 2.90, 1 at 2.94 and 2 at 3.16 Å)", "S2": "1 Yb at 2.70 Å and 5 Tl (4 at 2.89 and 1 at 3.24 Å)", "S3": "3 Yb at 2.71 Å and 3 Tl (1 at 3.06 and 2 at 3.11 Å)"}, "shortest_distances_of_other_pairs_Å": {"Tl–Tl": 3.78, "Yb–Yb": 3.99}, "lowest_mixture_of_other_formulas": [{"formula": "TlYb2S3", "space_group": "P-3m1", "share_of_atoms": 0.429, "formation_energy_eV_per_atom": -1.931, "structure_is_by_analogy": true}, {"formula": "Tl2S", "space_group": "P3", "share_of_atoms": 0.321, "formation_energy_eV_per_atom": -0.418, "structure_is_from": "the Materials Project"}, {"formula": "Tl4S3", "space_group": "P2_1/c", "share_of_atoms": 0.25, "formation_energy_eV_per_atom": -0.371, "structure_is_from": "the Materials Project"}], "energy_above_that_mixture_meV_per_atom": 1}, "structure": {"cell": {"a": 8.409, "b": 3.998, "c": 11.589, "beta": 95.8}, "sites": [["Tl", "2e", 0.1097, 0.25, 0.3554], ["Tl", "2e", 0.1661, 0.25, 0.8591], ["Tl", "2e", 0.6618, 0.25, 0.8809], ["Yb", "2e", 0.6123, 0.25, 0.3831], ["S", "2e", 0.171, 0.25, 0.6063], ["S", "2e", 0.5867, 0.25, 0.1493], ["S", "2e", 0.6052, 0.25, 0.6161]], "relaxed_in": "r²SCAN+rVV10", "before_relaxation": {"source": "a guess, made by putting other elements into another crystal's structure, and relaxing or resizing it with learned potentials", "space_group": "P2_1/m", "cell": {"a": 8.632, "b": 3.988, "c": 11.75, "beta": 93.85}, "sites": [["Tl", "2e", 0.1185, 0.25, 0.3601], ["Tl", "2e", 0.1664, 0.25, 0.8538], ["Tl", "2e", 0.648, 0.25, 0.8755], ["Yb", "2e", 0.6137, 0.25, 0.3846], ["S", "2e", 0.1727, 0.25, 0.6072], ["S", "2e", 0.5937, 0.25, 0.1538], ["S", "2e", 0.6004, 0.25, 0.6142]]}}, "notes_on_the_results": {"notes": ["DFT reaches this structure both by itself and after a learned potential has taken the relaxation's first steps. No distortion of lower symmetry was looked for, except any that an order of spins or orbitals brings, so the crystal may be unstable against one.", "Through its 5 S, Tl1 shares edges with 4 Tl and 4 Yb, and corners with 5 Tl (Tl–S–Tl 77 to 169°) and 4 Yb. Through its 3 S, Tl2 shares edges with 1 Tl and 2 Yb, and corners with 9 Tl (Tl–S–Tl 76 to 171°). Through its 4 S, Tl3 shares edges with 3 Tl and 2 Yb, and corners with 8 Tl (Tl–S–Tl 76 to 171°) and 2 Yb. Through its 6 S, Yb shares edges with 8 Tl and 4 Yb, and corners with 6 Tl.", "Spin–orbit coupling changes the gap by at most a third, and on average narrows the direct gaps by under a third of the least one, so the bands are taken not to be inverted by it. Its band edges weren't searched for again with spin–orbit coupling, so its gap with that may be too wide."]}, "run_times": {"relaxation_and_ground_state": ["The learned potential PET-MAD, first guess at the structure, which DFT may not use (14 atoms): 10 s on 4 vCPUs (Intel Xeon).", "Our DFT code, r²SCAN+rVV10 single point, 2 runs (14 atoms, 24 k-points, spin-polarised): 53 to 60 s each on 4 vCPUs (Intel Xeon).", "Our DFT code, r²SCAN+rVV10 single point, 13 runs (light settings): from 6 s (14 atoms, 84 k-points) to 40 s (28 atoms, 48 k-points, spin-polarised) on 16 vCPUs, summing to 3.5 min.", "Our DFT code, r²SCAN+rVV10 relaxation, 5 runs (spin-polarised): from 16 s (14 atoms, 40 k-points, 5 steps) to 90 s (28 atoms, 120 k-points, 5 steps) on 16 vCPUs, summing to 3.7 min.", "Our DFT code, r²SCAN+rVV10 single point with band energies, 4 runs (28 atoms, spin-polarised): from 57 s (120 k-points, bands at 17 k-points) to 2.2 min (120 k-points, bands at 197 k-points) on 16 vCPUs, summing to 6.0 min.", "Our DFT code, r²SCAN+rVV10+SOC single point with band energies (28 atoms, 36 k-points, bands at 13 k-points): 2.3 min on 16 vCPUs (AMD EPYC).", "Together these used 4.3 vCPU-hours."]}}